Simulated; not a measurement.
{"formula": "MgFeTi4O10", "space_group": "Amm2", "property": "relaxed structure and formation energy", "method": {"name": "r²SCAN+U (U = 2.5 eV on Fe and 1.4 eV on Ti)", "program": "dft", "known_error": "On oxides and halides with a U in our tests, it missed measured formation enthalpies by 0.03 eV per atom and volumes by 1% on average. Its competing phases and elements may have used any of our builds. Put on one zero, their energies agreed within 0.13 meV per atom in nine of ten, but about one magnetic run in fifty ended in another state."}, "notes": ["A learned potential took the relaxation's first steps, and DFT finished it. No distortion of lower symmetry was looked for, except any that an order of spins or orbitals brings, so the crystal may be unstable against one.", "The hull is built from a list of measured and predicted phases of these elements, in the same method. Most of those were relaxed by a learned potential and then loosely by DFT, which in a few left the potential's cell as it was.", "The energies of the metals with a U, and of O₂, F₂ and Cl₂, each have a shift that is fitted to measured formation enthalpies.", "A label such as Ti1 counts that element's sites, in the structure's order.", "The formation energy is relative to hcp Mg, Fe's fitted energy, Ti's fitted energy and O₂'s fitted energy.", "Our list of phases has no other structure of this formula, so none was compared.", "The relaxed crystal is itself among the listed phases, one from the Materials Project.", "Its gap is called direct or indirect in the zone of the magnetic cell, which is twice as large as the crystal's primitive cell and folds its bands.", "In our tests on oxides, the gap in r²SCAN with a U missed measured ones by 0.5 eV on average, and was about as often too wide as too narrow.", "r²SCAN+U can choose the wrong magnetic order, or give one to a crystal that really has none."], "caution": "Some of these results are doubtful; see the notes after them.", "values": {"formation_energy_eV_per_atom": -3.064, "energy_above_hull_meV_per_atom": 1, "band_gap_eV": 1.48, "gap_is_direct": false, "least_direct_gap_eV": 1.49, "density_g_per_cm3": 3.89, "volume_Å3_per_atom": 11.51, "magnetic_order": "antiferromagnetic", "kind_of_order_is_decided_in_this_method": true, "net_moment_μB_per_formula_unit": 0.0, "dimensions_of_bonding": 3, "is_polar": true, "nearest_neighbours_Å": {"Ti–O": 1.81, "Mg–O": 2.0, "Fe–O": 2.01}, "neighbours": {"Mg": "6 O (2 at 2.00, 2 at 2.06 and 2 at 2.21 Å)", "Fe": "6 O (2 at 2.01, 2 at 2.12 and 2 at 2.27 Å)", "Ti1 and Ti2": "6 O at 1.81 to 2.18 Å", "O1": "2 Ti at 2.01 Å and 2 Mg at 2.06 Å", "O2": "2 Ti at 1.99 Å and 2 Fe at 2.12 Å", "O3": "2 Ti at 1.81 and 2.00 Å and 1 Mg at 2.00 Å", "O4": "3 Ti (2 at 1.94 and 1 at 2.18 Å) and 1 Mg at 2.21 Å", "O5": "3 Ti (2 at 1.94 and 1 at 2.18 Å, the nearest two 149° apart) and 1 Fe at 2.27 Å", "O6": "2 Ti at 1.82 and 1.99 Å and 1 Fe at 2.01 Å"}, "shortest_distances_of_other_pairs_Å": {"Ti–Ti": 2.94, "Mg–Ti": 3.11, "Fe–Ti": 3.14, "Mg–Mg": 3.74, "Fe–Fe": 3.74}, "lowest_mixture_of_other_formulas": [{"formula": "MgTi2O5", "space_group": "Cmcm", "share_of_atoms": 0.5, "formation_energy_eV_per_atom": -3.271, "structure_is_from": "the Materials Project"}, {"formula": "FeTiO3", "space_group": "P-1", "share_of_atoms": 0.312, "formation_energy_eV_per_atom": -2.592, "structure_is_from": "the Materials Project"}, {"formula": "TiO2", "space_group": "I4_1/amd", "share_of_atoms": 0.188, "formation_energy_eV_per_atom": -3.301, "structure_is_from": "the Materials Project"}], "energy_above_that_mixture_meV_per_atom": 1}, "measured": ["Measured on Mg0.5Fe0.5Ti2O5 (alloy, pseudobrookite, Cmcm): density 3.904 g/cm³ (X-ray)."], "structure": {"cell": {"a": 10.076, "b": 3.738, "c": 9.78}, "sites": [["Mg", "2a", 0, 0, 0], ["Fe", "2b", 0.5, 0, 0.3873], ["Ti", "4c", 0.1814, 0, 0.3276], ["Ti", "4c", 0.3149, 0, 0.0607], ["O", "2a", 0, 0, 0.4122], ["O", "2b", 0.5, 0, 0.9891], ["O", "4c", 0.1363, 0, 0.1487], ["O", "4c", 0.1868, 0, 0.8817], ["O", "4c", 0.3074, 0, 0.5085], ["O", "4c", 0.3605, 0, 0.241]], "relaxed_in": "r²SCAN+U (U = 2.5 eV on Fe and 1.4 eV on Ti)", "before_relaxation": {"source": "a calculated one from the Materials Project", "space_group": "Amm2", "cell": {"a": 10.194, "b": 3.757, "c": 9.878}, "sites": [["Mg", "2a", 0, 0, 0], ["Fe", "2b", 0.5, 0, 0.389], ["Ti", "4c", 0.1809, 0, 0.3275], ["Ti", "4c", 0.3153, 0, 0.0624], ["O", "2a", 0, 0, 0.4115], ["O", "2b", 0.5, 0, 0.9907], ["O", "4c", 0.1359, 0, 0.1498], ["O", "4c", 0.1866, 0, 0.882], ["O", "4c", 0.3078, 0, 0.5098], ["O", "4c", 0.3603, 0, 0.2413]]}}, "notes_on_the_results": {"notes": ["Through its 6 O, Mg shares edges with 6 Ti, and corners with 2 Mg (Mg–O–Mg 131°) and 2 Ti. Through its 6 O, Fe shares edges with 6 Ti, and corners with 2 Fe (Fe–O–Fe 124°) and 2 Ti. Through its 6 O, Ti1 shares edges with 2 Mg, 1 Fe and 3 Ti, and corners with 1 Mg and 3 Ti (Ti–O–Ti 131 to 148°). Through its 6 O, Ti2 shares edges with 1 Mg, 2 Fe and 3 Ti, and corners with 1 Fe and 3 Ti (Ti–O–Ti 139 to 149°).", "The TiO₂ in the mixture lies 8 meV per atom below its usual form, which is in space group P4_2/mnm (COD 9001681).", "Occupations of the d shells' natural orbitals, out of 1 for each spin, with U = 2.5 eV on Fe and 1.4 eV on Ti: Fe, majority 1.00, 0.99 × 3, 0.98 and minority 0.95, 0.11, 0.08, 0.07, 0.04; Ti1, 0.30, 0.28, 0.20, 0.16, 0.15 in both spins; Ti2, majority 0.30, 0.28, 0.20, 0.17, 0.15 and minority 0.29, 0.28, 0.20, 0.15 × 2.", "The electrons with a U may settle in several states, and this is the lowest that a search found in this cell."]}, "run_times": {"relaxation_and_ground_state": ["r²SCAN+U single point, 17 runs: from 8 s (16 atoms, 48 k-points, spin-polarised, light settings) to 93 s (16 atoms, 240 k-points, spin-polarised) on 4 vCPUs, summing to 9.6 min.", "r²SCAN+U single point, 4 runs (spin-polarised, light settings): from 18 s (32 atoms, 54 k-points) to 60 s (64 atoms, 32 k-points) on 16 vCPUs (AMD EPYC), summing to 2.6 min.", "r²SCAN+U search for the lowest filling of the orbitals, 2 runs (spin-polarised, light settings): 30 s (32 atoms, 6 k-points) and 47 s (16 atoms, 12 k-points) on 4 vCPUs (Intel Xeon Platinum 8488C).", "r²SCAN+U relaxation (16 atoms, 48 k-points, spin-polarised, 6 steps): 44 s on 4 vCPUs (Intel Xeon 6975P-C).", "r²SCAN+U single point with band energies (32 atoms, 120 k-points, bands at 74 k-points, spin-polarised): 6 s on one H100 GPU.", "r²SCAN+U single point with band energies (32 atoms, 120 k-points, bands at 43 k-points, spin-polarised): 6.8 min on 4 vCPUs (Intel Xeon Platinum 8259CL).", "Together these used 1.9 vCPU-hours and 6 s of an H100."]}}